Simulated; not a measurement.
{"property": "hyperfine couplings of a paramagnetic defect, as ESR and ENDOR would see them", "host": "germanium", "formula": "Ge", "defect": "Mo on a site of Ge", "symbol": "Mo_Ge", "charge": 0, "spin_S": "1", "method": "Every coupling is calculated by DFT, and not measured, in the plane-wave PAW program VASP 6.6.1 (a patched build), with the tensors as in Szász, Hornos, Marsman and Gali (Phys. Rev. B 88, 075202). Each is under its method's name: the screened hybrid HSE06; DD-PBE0, an unscreened hybrid with a share of 1/ε∞ = 0.065 of exact exchange (with ε∞ from HSE06 in our DFT code); the meta-GGA r²SCAN; or the GGA PBEsol. With less exact exchange a trapped carrier tends to spread further. The cell has 216 sites, on the measured lattice (at 298 K, doi:10.1107/S0021889875010965), with one mean-value k-point, a cutoff of 400 eV and the PAW files Ge_GW and Mo_sv_GW. The starting structure and the spin came from an earlier search over sites, shapes and spins, in r²SCAN and HSE06 in our DFT code. HSE06 relaxed it at that spin, aiming at forces under 0.05 eV/Å. Each method was then made self-consistent at that one structure and spin, from HSE06's orbitals. To show the one k-point's error, which is probably smaller in the hybrids, PBEsol was also run on a 2×2×2 Monkhorst–Pack mesh. The contact term includes VASP's perturbative term for the core's polarisation at Mo, which VASP finds with a GGA's potential in every method. It leaves out the frozen core's polarisation at Ge. No quadrupole coupling is given for Ge, as the field gradient there depends too much on the PAW file or on spin–orbit coupling. No zero-field splitting is given, since this method can't give one for spins on heavier atoms or on separate anions. The calculation is scalar-relativistic, with no spin–orbit coupling, and so has no g shift and no orbital term. It has no vibrations either. Nuclear spins, moments and abundances are from EasySpin's table, after Stone (IAEA INDC(NDS)-0658 and 0650).", "lab_check": "For transition-metal guests' own nuclei, the method missed its check against 28 measured couplings: HSE06's median error in a coupling's size was 39%, with 8 within 30%. DD-PBE0's was 39%, r²SCAN's 51% and PBEsol's 48%. Even the 16 d³ and d⁵ ions of V to Fe, which have little orbital moment, were all too small in size in HSE06, by 30 to 57%. The 5 d⁷ and d⁸ ions of Co, Ni and Cu, whose orbital term is left out, were all too large, by 15 to 216%. For nuclei other than transition-metal guests' own, the method passed its check against 73 measured couplings of 45 centres: HSE06's median error in a coupling's size was 7%, with 65 within 30%. DD-PBE0's was 7%, r²SCAN's 10% and PBEsol's 19%. HSE06's median error in 16 measured quadrupole couplings' sizes was 8%, and 58 of 71 centres had the point group of their source's model. Signs weren't checked, and many of the measured values were read from abstracts or from others' tables. Another 8 measured centres have no finished calculation.", "known_error": "In tests in HSE06 on a few centres, the largest coupling of the atom with the most spin changed by up to 7% in a cell twice as large (5 centres, in SiC, AlN, Si₃N₄ and HfO₂), by up to 3% with a higher cutoff and finer grids (9 centres), and by under 1% when relaxed further (10). In the first two of those tests, weaker couplings changed by up to 11% and 6%. All of those were at the Γ point. For five more centres in smaller cells of InGaZnO₄, In₂O₃ and ZnO, three of them at a mean-value point, the higher cutoff and finer grids changed none by over 4%. In narrower gaps the spin reaches further, and the errors are larger: for Se⁺ in Si, in PBEsol, 512 sites on a mesh changed the nearest Si's coupling by about 20%, and a weaker one by over a factor of two. Each PAW file was tested on a few small radicals or free ions, against all-electron X2C in PySCF in the same functional, with the coupling's operator by our own code. Each isotope below has VASP's error in a for the worst test with s-like spin, and for the worst with pure p or d spin, whose a comes from polarisation alone, where there was such a test. Those errors are percentages of the all-electron HSE06 value, and a positive one lies on the side away from zero. With p or d spin, much of r²SCAN's and PBEsol's difference from HSE06 in a is this error in the core's treatment, so b and the atoms' spins compare the functionals more fairly. The field gradients weren't tested in that way. Quadrupole couplings of B, Zn, Ga, Ge and In may be somewhat off. Searching 47 defects again, with three times the random moves, found a state that was over 0.1 eV lower at 5 of their 154 stable charges (3%), all in oxides.", "definitions": "Couplings are for H = S·A·I, with the state's whole spin S, and include the sign of the isotope's magnetic moment. The isotropic part a is the contact term. The axial part b is half of the dipolar principal value of largest size, so an axial tensor has a + 2b along its axis and a − b across it. At g = 2, 28.0 MHz splits a line by 1 mT. Vzz is the electric field gradient's principal value of largest size, and η is |Vxx − Vyy|/|Vzz|. In the methods other than HSE06, b and Vzz are from the principal values whose axes lie nearest to HSE06's. An atom's spin is the net spin, in electrons, of all the space that is nearer to it than to any other atom, so a vacancy's is shared among its neighbours. The parts by angular momentum are those within its PAW sphere, which misses much of a diffuse orbital and can take in some of a neighbour's. Places are in Å from the defect's middle. They and the axes are in the Cartesian frame of the primitive cell below. A small v is a vacancy.", "notes": ["Spin lies in the d shell of Mo. Except in high-spin d⁵ and octahedral d³, the missing orbital term can change its couplings by up to a factor of three, or even their sign."], "structure_in_HSE06": {"in_words": "One Mo lies on a 4-fold site of Ge, with 4 Ge at 2.48 to 2.49 Å.", "atoms_as_element_x_y_z_spin": ["Mo 0.00 0.00 0.00 1.99", "Ge -1.46 1.42 -1.42 -0.02", "Ge 1.42 1.42 1.46 -0.02", "Ge 1.42 -1.46 -1.42 -0.02", "Ge -1.44 -1.44 1.44 -0.02"]}, "spin_on_all_atoms_by_element": {"HSE06": {"Ge": 0.01, "Mo": 1.99}, "DD-PBE0": {"Ge": 0.2, "Mo": 1.8}, "r²SCAN": {"Ge": 0.14, "Mo": 1.86}, "PBEsol": {"Ge": 0.32, "Mo": 1.68}, "PBEsol on the mesh": {"Ge": 0.32, "Mo": 1.68}}, "isotopes": {"⁹⁵Mo": {"I": "5/2", "γ/2π_MHz/T": -2.788, "Q_barn": -0.022, "natural_abundance_percent": 15.92, "tests_on_radicals": {"with pure d spin": {"all_electron_a_in_HSE06_MHz": 182, "VASP's_error_percent": {"HSE06": -7, "r²SCAN": -14, "PBEsol": -7}}}}, "⁷³Ge": {"I": "9/2", "γ/2π_MHz/T": -1.49, "Q_barn": -0.19, "natural_abundance_percent": 7.73, "tests_on_radicals": {"with s-like spin": {"all_electron_a_in_HSE06_MHz": -209, "VASP's_error_percent": {"HSE06": 1, "r²SCAN": -2, "PBEsol": 1}}, "with pure p spin": {"all_electron_a_in_HSE06_MHz": -60.2, "VASP's_error_percent": {"HSE06": -3, "r²SCAN": -14, "PBEsol": 0}}, "VASP's_error_in_b_in_HSE06_percent": 1}}}, "about_the_shells": "No symmetry was imposed on the runs. The approximate point group has those of the crystal's operations that keep the nearby atoms within 0.07 Å (0.2 Å in a flexible network, if its bonds match), and the main spins and their couplings within 15%, in HSE06 or on a mesh if one was run. Spins and tensors are averaged over it, since the supercell and its k-point often have less symmetry than the defect. Where they split like nuclei by more than that, the group found is too low. A shell is the nuclei of one element that lie about as far from the defect's middle and whose principal values match within about 5% of the largest, by symmetry or by chance. Its values are their mean, and its place, neighbours and axis are those of one of them. Only the defect's own atoms, those with the most spin and the most strongly coupled are given, and none that lies nearly as close to the defect's image in the next cell. The values are for one frozen structure, whose spin can be gathered on fewer atoms than ESR finds. A real centre that hops or tunnels between like distortions shows their average, and one on another of the host's sites may differ.", "approximate_point_group": "Td", "shells": [{"nucleus": "⁹⁵Mo", "count": 1, "role": "the defect's own and the one with the most spin in HSE06", "place_Å": "0.00 0.00 0.00", "neighbours": "4 Ge at 2.48 to 2.49 Å", "spin_on_each_atom": {"HSE06": 1.993, "DD-PBE0": 1.799, "r²SCAN": 1.86, "PBEsol": 1.681, "PBEsol on the mesh": 1.681}, "spin_in_its_sphere_in_HSE06": {"s": 0.012, "p": -0.01, "d": 1.501}, "core's_part_of_a_in_HSE06_MHz": 15.5, "axial_b_MHz": {"HSE06": 0.0, "DD-PBE0": 0.0, "r²SCAN": 0.0, "PBEsol": 0.0, "PBEsol on the mesh": 0.0}, "principal_values_in_HSE06_MHz": [38.3, 38.3, 38.3], "quadrupole_coupling_eQVzz/h_MHz": {"HSE06": 0.0, "DD-PBE0": 0.0, "r²SCAN": 0.0, "PBEsol": 0.0, "PBEsol on the mesh": 0.0}}, {"nucleus": "⁷³Ge", "count": 4, "place_Å": "-1.44 -1.44 1.44", "from_the_nearest_atom_with_the_most_spin_Å": 2.49, "neighbours": "3 Ge at 2.45 Å and 1 Mo at 2.49 Å", "spin_on_each_atom": {"HSE06": -0.022, "DD-PBE0": 0.0, "r²SCAN": -0.014, "PBEsol": 0.011, "PBEsol on the mesh": 0.011}, "spin_in_its_sphere_in_HSE06": {"s": -0.011, "p": -0.044, "d": 0.011}, "isotropic_a_MHz": {"HSE06": 18.1, "DD-PBE0": 13.7, "r²SCAN": 14.1, "PBEsol": 12.5, "PBEsol on the mesh": 12.5}, "axial_b_MHz": {"HSE06": 1.2, "DD-PBE0": 0.76, "r²SCAN": 0.89, "PBEsol": 0.6, "PBEsol on the mesh": 0.6}, "principal_values_in_HSE06_MHz": [20.5, 16.9, 16.9], "axis_of_b_in_HSE06": "0.58 0.58 -0.58"}, {"nucleus": "⁷³Ge", "count": 12, "place_Å": "-2.85 -2.85 0.02", "from_the_nearest_atom_with_the_most_spin_Å": 4.03, "neighbours": "4 Ge at 2.45 Å", "spin_on_each_atom": {"HSE06": 0.01, "DD-PBE0": 0.013, "r²SCAN": 0.014, "PBEsol": 0.015, "PBEsol on the mesh": 0.015}, "spin_in_its_sphere_in_HSE06": {"s": 0.003, "p": 0.005, "d": -0.001}, "isotropic_a_MHz": {"HSE06": -5.71, "DD-PBE0": -6.4, "r²SCAN": -6.31, "PBEsol": -7.01, "PBEsol on the mesh": -7.01}, "axial_b_MHz": {"HSE06": -0.28, "DD-PBE0": -0.35, "r²SCAN": -0.39, "PBEsol": -0.39, "PBEsol on the mesh": -0.39}, "principal_values_in_HSE06_MHz": [-6.26, -5.44, -5.43], "axis_of_b_in_HSE06": "0.59 0.59 0.56"}], "agreement_between_methods": {"about": "Each is against HSE06. The overlap is 1 − Σ|s − s′|/Σ(|s| + |s′|) over all atoms, and is 1 where their spins are the same. The counts and the mean are over the shells above that have a principal value of 5 MHz or more in HSE06, and the mean is of the changes' sizes, in the principal value whose axis lies nearest to that of HSE06's largest.", "DD-PBE0": {"overlap_of_the_atoms'_spins": 0.91, "shells_with_the_same_sign_of_a": "3 of 3", "same_strongest_shell": true, "mean_change_in_the_largest_principal_value_percent": 22}, "r²SCAN": {"overlap_of_the_atoms'_spins": 0.94, "shells_with_the_same_sign_of_a": "3 of 3", "same_strongest_shell": true, "mean_change_in_the_largest_principal_value_percent": 25}, "PBEsol": {"overlap_of_the_atoms'_spins": 0.86, "shells_with_the_same_sign_of_a": "3 of 3", "same_strongest_shell": true, "mean_change_in_the_largest_principal_value_percent": 37}}, "host_crystal": {"space_group": "Fd-3m", "primitive_cell_Å": ["0.0000 2.8289 -2.8289", "-2.8285 -2.8288 0.0000", "0.0000 2.8289 2.8289"], "supercell_matrix": [[3, 6, 3], [3, 0, 3], [3, 0, -3]], "nearest_image_Å": 17}, "run_times": ["a rough start in PBEsol or PBEsol+U, an HSE06 relaxation, and the couplings in HSE06 and then in the three other methods, and in PBEsol on a mesh, in VASP (216 atoms): 47,446 s on 32 vCPUs (Intel Xeon)."]}